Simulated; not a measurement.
{"formula": "Ag4Zn4In", "space_group": "I4/mmm", "property": "relaxed structure and formation energy", "method": {"name": "r²SCAN", "program": "dft", "known_error": "On alloys and other crystals with few anions or none in our tests, it missed measured formation enthalpies by 0.05 eV per atom and volumes by 1.5% on average. Its competing phases and elements may have used any of our builds. Put on one zero, their energies agreed within 0.13 meV per atom in nine of ten, but about one magnetic run in fifty ended in another state."}, "notes": ["A learned potential took the relaxation's first steps, and DFT finished it. No distortion of lower symmetry was looked for, except any that an order of spins or orbitals brings, so the crystal may be unstable against one.", "The hull is built from a list of measured and predicted phases of these elements, in the same method. Most of those were relaxed by a learned potential and then loosely by DFT, which in a few left the potential's cell as it was.", "In our tests the cohesive energies of 22 transition metals missed by 0.4 eV per atom on average, and a compound carries its elements' errors in proportion.", "The states at the Fermi level are averaged over about 0.1 eV.", "The formation energy is relative to fcc Ag, hcp Zn and tetragonal In.", "Our list of phases has no other structure of this formula, so none was compared."], "structure": {"cell": {"a": 8.707, "c": 3.908}, "sites": [["Ag", "8i", 0.3273, 0, 0], ["Zn", "8h", 0.326, 0.326, 0], ["In", "2a", 0, 0, 0]], "relaxed_in": "r²SCAN", "before_relaxation": {"source": "a calculated one from the Alexandria database", "space_group": "I4/mmm", "cell": {"a": 8.767, "c": 4.018}, "sites": [["Ag", "8i", 0.3281, 0, 0], ["Zn", "8h", 0.3267, 0.3267, 0], ["In", "2a", 0, 0, 0]]}}, "values": {"formation_energy_eV_per_atom": 0.01, "energy_above_hull_meV_per_atom": 64, "cohesive_energy_eV_per_atom": 2.19, "band_gap_eV": 0.0, "states_at_fermi_level_per_eV_per_atom": 0.25, "unenhanced_sommerfeld_coefficient_mJ_per_K2_per_mol_of_atoms": 0.58, "density_g_per_cm3": 9.06, "volume_Å3_per_atom": 16.46, "magnetic_order": "none", "dimensions_of_bonding": 3, "is_polar": false, "nearest_neighbours_Å": {"Zn–Zn": 2.71, "Ag–Zn": 2.81, "Ag–In": 2.85}, "neighbours": {"Ag": "6 Zn (4 at 2.81 and 2 at 2.84 Å), 1 In at 2.85 Å and 5 Ag (4 at 2.89 and 1 at 3.01 Å) [cuboctahedron]", "Zn": "4 Zn (2 at 2.71 and 2 at 3.03 Å), 6 Ag (4 at 2.81 and 2 at 2.84 Å) and 2 In at 2.90 Å [cuboctahedron]", "In": "4 Ag at 2.85 Å and 8 Zn at 2.90 Å [cuboctahedron]"}, "shortest_distances_of_other_pairs_Å": {"In–In": 3.91}, "lowest_mixture_of_other_formulas": [{"formula": "Ag6Zn7", "space_group": "R-3m", "share_of_atoms": 0.825, "formation_energy_eV_per_atom": -0.052, "structure_is_from": "Alexandria"}, {"formula": "AgIn2", "space_group": "Fm-3m", "share_of_atoms": 0.162, "formation_energy_eV_per_atom": -0.066, "structure_is_by_analogy": true}, {"formula": "Ag3In", "space_group": "Pmmn", "share_of_atoms": 0.013, "formation_energy_eV_per_atom": -0.054, "structure_is_by_analogy": true}], "energy_above_that_mixture_meV_per_atom": 64}, "notes_on_the_results": {"notes": ["The AgIn₂ in the mixture lies 19 meV per atom below a measured form, which is in space group I4/mcm (COD 1509415).", "No lower state came from starting with parallel spins."]}, "run_times": {"relaxation_and_ground_state": ["The learned potential PET-MAD, first guess at the structure, which DFT may not use (9 atoms): 10 s on 4 vCPUs (Intel Xeon).", "r²SCAN single point, 5 runs (9 atoms): from 10 s (81 k-points, spin-polarised) to 20 s (648 k-points) on 4 vCPUs, summing to 71 s.", "r²SCAN relaxation, 2 runs (9 atoms): 15 s (320 k-points, 9 steps) and 23 s (648 k-points, 15 steps) on 16 vCPUs (AMD EPYC).", "r²SCAN single point with band energies (9 atoms, 320 k-points, bands at 150 k-points): 8 s on 16 vCPUs (Intel Xeon).", "Together these used 18 vCPU-minutes."]}}